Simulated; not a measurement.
{"formula": "NaGe3P3", "space_group": "Pmc2_1", "property": "electronic permittivity and Born charges", "method": {"name": "HSE06 perturbation theory, with the ions held, on the structure from r²SCAN", "program": "dft", "known_error": "In our tests of HSE06 on 19 crystals without moments, the electronic permittivity was typically 2% from the measured one, and at worst 35% too low."}, "notes": ["Those differ slightly, which adds to the error of any difference between the runs, and can by itself fail a check.", "The indices and the reflectance, at normal incidence, hold well below the gap and above the vibrations, and the polarisability is by Clausius and Mossotti's relation. A single permittivity is a mean over directions, and the single index and the reflectance follow from the mean electronic permittivity. The principal indices are listed lowest first, and the birefringence is their spread.", "Tensors have x along a and y in the plane of a and b, and a Born tensor is that of the atom at its site's listed position, with a row for each direction of the field. An element's sites are numbered in the structure's order.", "The structure's stability wasn't tested in HSE06.", "The remaining notes are on the crystal's structure and ground state.", "The gap in r²SCAN is typically 20 to 30% too narrow, by our tests."], "caution": "Some of these results are doubtful; see the notes after them.", "values": {"electronic_permittivity": 8.13, "refractive_index": 2.85, "principal_refractive_indices": [2.54, 2.867, 3.116], "birefringence": 0.576, "reflectance_below_the_gap": 0.231, "electronic_polarisability_Å3_per_formula_unit": 26.8, "electronic_permittivity_tensor": [[9.71, 0, 0], [0, 6.45, 0], [0, 0, 8.22]], "born_charges_e": [{"site": "Na", "mean": 1.48, "tensor": [[1.0, 0, 0], [0, 1.98, 0.21], [0, -0.06, 1.44]]}, {"site": "Ge1", "mean": 0.44, "tensor": [[1.2, 0, 0], [0, 0.24, 0.07], [0, -0.35, -0.11]]}, {"site": "Ge2", "mean": 1.24, "tensor": [[1.77, 0, 0], [0, 0.63, 0.6], [0, 1.11, 1.3]]}, {"site": "Ge3", "mean": 1.55, "tensor": [[2.0, 0, 0], [0, 0.54, 0.33], [0, -0.63, 2.1]]}, {"site": "P1", "mean": -1.51, "tensor": [[-1.87, 0, 0], [0, -0.84, -0.22], [0, -0.14, -1.82]]}, {"site": "P2", "mean": -1.59, "tensor": [[-2.07, 0, 0], [0, -1.12, 0.07], [0, 0.43, -1.58]]}, {"site": "P3", "mean": -1.6, "tensor": [[-2.04, 0, 0], [0, -1.43, 0.03], [0, -0.57, -1.33]]}]}, "structure": {"cell": {"a": 3.63, "b": 8.412, "c": 10.444}, "sites": [["Na", "2a", 0, 0.1345, 0], ["Ge", "2a", 0, 0.2053, 0.2854], ["Ge", "2a", 0, 0.502, 0.8508], ["Ge", "2b", 0.5, 0.317, 0.5853], ["P", "2a", 0, 0.2725, 0.7209], ["P", "2b", 0.5, 0.129, 0.4226], ["P", "2b", 0.5, 0.434, 0.9875]], "relaxed_in": "r²SCAN", "starting_structure": "a measured one from the Crystallography Open Database"}, "ground_state": {"method": "r²SCAN", "program": "dft", "energy_above_hull_meV_per_atom": 0, "magnetic_order": "none"}, "notes_on_the_results": {"notes": ["The field's first k-mesh was too coarse, so HSE06's response is from a finer one.", "Where the gap without exact exchange is narrow or closed, as it is here, HSE06's electronic permittivity can be far off."]}, "run_times": {"this_property": ["HSE06 single point (14 atoms, 16 k-points): 17 s on 16 vCPUs (AMD EPYC).", "HSE06 DFPT permittivity and Born charges with their ground state (14 atoms, 16 k-points): 13 min on 16 vCPUs (AMD EPYC).", "r²SCAN DFPT permittivity and Born charges with their ground state (14 atoms, 16 k-points): 2.3 min on 4 vCPUs (AMD EPYC).", "r²SCAN DFPT permittivity and Born charges with their ground state (14 atoms, 60 k-points, 420-point k-mesh for the density and further k-points of its own for the field's response): 94 s on 16 vCPUs (AMD EPYC).", "HSE06 DFPT permittivity and Born charges with their ground state (14 atoms, 72 k-points, further k-points of its own for the field's response): 4.3 min on 32 vCPUs (AMD EPYC).", "Together these used 6.5 vCPU-hours."]}}